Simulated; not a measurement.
{"formula": "SrPd11Si", "space_group": "C2/m", "property": "electric field gradients and quadrupole couplings", "method": {"name": "r²SCAN", "program": "our DFT code", "known_error": "In our tests on 74 crystals, 83 quadrupole couplings of various elements lay typically 10% from the measured ones, and within 25% four times in five, though small ones can be far off."}, "notes": ["The gradients are for atoms at rest. Vzz is the tensor's principal value of largest size. A coupling is the size of eQVzz/h, for the isotope's tabulated quadrupole moment Q (Stone, IAEA, INDC(NDS)-0833, 2021). A site's number counts its element's sites in the structure's order."], "caution": "Some of these results are doubtful; see the notes after them.", "values": {"sites": {"Sr": {"Vzz_1e21_V_per_m2": -0.78, "asymmetry": 0.93, "isotope": "87Sr", "quadrupole_coupling_size_MHz": 5.78, "highest_NQR_line_MHz": 0.892}, "Pd1": {"Vzz_1e21_V_per_m2": 6.28, "asymmetry": 0.37, "Vzz_axis": "at 37° to its shortest bond (to Si)", "isotope": "105Pd", "quadrupole_coupling_size_MHz": 100, "highest_NQR_line_MHz": 29.3}, "Pd2": {"Vzz_1e21_V_per_m2": 2.51, "asymmetry": 0.31, "Vzz_axis": "at 13° to its shortest bond (to Pd)", "isotope": "105Pd", "quadrupole_coupling_size_MHz": 40.1, "highest_NQR_line_MHz": 11.8}, "Pd3": {"Vzz_1e21_V_per_m2": -3.34, "asymmetry": 0.95, "Vzz_axis": "at 69° to its shortest bond (to Si)", "isotope": "105Pd", "quadrupole_coupling_size_MHz": 53.3, "highest_NQR_line_MHz": 14.2}, "Pd4": {"Vzz_1e21_V_per_m2": 1.31, "asymmetry": 0.79, "Vzz_axis": "at 88° to its shortest bond (to Pd)", "isotope": "105Pd", "quadrupole_coupling_size_MHz": 20.9, "highest_NQR_line_MHz": 5.72}, "Si": {"Vzz_1e21_V_per_m2": -4.98, "asymmetry": 0.87}}}, "structure": {"cell": {"a": 5.184, "b": 12.909, "c": 6.698, "beta": 107.45}, "sites": [["Sr", "2a", 0, 0, 0], ["Pd", "2c", 0, 0, 0.5], ["Pd", "4e", 0.25, 0.25, 0], ["Pd", "8j", 0.0844, 0.3913, 0.2448], ["Pd", "8j", 0.1356, 0.1802, 0.3486], ["Si", "2d", 0, 0.5, 0.5]], "relaxed_in": "r²SCAN", "starting_structure": "a calculated one from the Alexandria database"}, "ground_state": {"method": "r²SCAN", "program": "our DFT code", "energy_above_hull_meV_per_atom": 32, "magnetic_order": "none"}, "notes_on_the_results": {"notes": ["At Pd2, a coarser mesh of k-points changes the gradient by 6%.", "By Löwdin's projections, Pd1's d orbitals hold 9.31 electrons, and dxy + dx²−y² − (dxz + dyz)/2 − dz² is −0.02, with z along the axis of Vzz; Pd2's d orbitals hold 9.31 electrons, and dxy + dx²−y² − (dxz + dyz)/2 − dz² is +0.11, with z along the axis of Vzz; Pd3's d orbitals hold 9.35 electrons, and dxy + dx²−y² − (dxz + dyz)/2 − dz² is 0.00, with z along the axis of Vzz. These counts move charge from anions to cations, so they compare only between sites with like neighbours, and to about 0.03 electron. A positive imbalance makes Vzz more positive, but uneven p orbitals, which aren't counted, often outweigh it.", "The gradient at Pd1, Pd2, Pd3 and Pd4 is what is left of large parts that cancel. In our repeats of gradients over 0.3 × 10²¹ V/m² that passed our other checks, our DFT code's and VASP's sizes differed by over a quarter at 3 of 36 sites of Pd and 12 of 55 of Pt.", "At Sr and Si, a coarser mesh of k-points may change the gradient by up to a quarter, or by 0.04 × 10²¹ V/m² where it is small.", "Where the asymmetry is near 1, Vzz's sign and axis say little."]}, "run_times": {"this_property": ["Our DFT code, r²SCAN single point with electric field gradients, 2 runs (13 atoms): 19 s (450 k-points) and 21 s (960 k-points) on 16 vCPUs (AMD EPYC).", "Our DFT code, r²SCAN single point (13 atoms, 450 k-points): 43 s on 16 vCPUs (Intel Xeon).", "Together these used 22 vCPU-minutes."]}}